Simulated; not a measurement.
{"series": "Ir(EtCp)(chd)* → Ir(chd)* + (EtCp)* (EtCp is ethylcyclopentadienyl, C7H9) (chd is 1,3-cyclohexadiene, C6H8) on Ir(211)", "what_changes": "the layer that covers the face", "about": "These values are gathered from the members' own records, and the series may have further members that aren't given here. A pair of members is compared in the methods that have both. The methods disagree on it if two put it in opposite orders, each by more than any stated margin, and it's otherwise too close to tell if one is within that margin. Signs are counted likewise. A percentage is null where the mean size is within the margin. Agreement between methods doesn't show that they're right.", "quantities": [{"quantity": "the top above the free molecule, in eV", "methods_and_checks": ["Plane-wave PAW DFT. rev-vdW-DF2 made the structures and vibrations, from starts that learned potentials proposed, and r²SCAN+rVV10, optB88-vdW and RPBE are single points on those structures. optB88-vdW is close kin to rev-vdW-DF2, so their agreement shows little. RPBE has no dispersion, so it binds large fragments too weakly, to the slab and to each other. A star marks what is adsorbed. Energies are electronic, with no zero-point energy unless they say so. PET-MAD ran with D3 dispersion. A covered cell keeps its whole layer, and no barrier to getting through that is counted. Against 15 barriers of small molecules on Ru, Rh, Ir and NiAl, derived from measurements (three are those of functionals that match molecular beams, one of them RPBE), the mean absolute error was 0.41 eV (46% of the mean size) in rev-vdW-DF2, 0.50 (55%) in r²SCAN+rVV10, 0.35 (39%) in optB88-vdW and 0.16 (18%) in RPBE. On average rev-vdW-DF2 put the 7 from the gas 0.56 eV (77%) too low, the 5 splittings on the surface 0.29 eV (31%) too low and the 3 recombinations 0.28 eV (22%) too high. In rev-vdW-DF2, 29 differences between them of over 0.2 eV (0.87 on average) were 58% off, and 86% had the right sign. So rev-vdW-DF2 missed our pass mark (0.2 eV and 25%, with differences under 50% off and 85% right in sign). RPBE met it. Trends between faces are barely tested. No measured case had a halogen, a precursor or a large ligand, or was on Mo or a silicide. That check is of clean faces. Among spectators only two values were checked, water's binding among O on Ru and CO's barrier to burning among O on Rh (with 0.44 of a layer, against the measured 0.5), and the mean absolute error was 0.18 eV (20% of the mean size) in rev-vdW-DF2, 0.33 (37%) in r²SCAN+rVV10, 0.18 (21%) in optB88-vdW and 0.27 (30%) in RPBE. These are too few for a pass."], "members": [{"member": "none", "rev-vdW-DF2": -4.86, "r²SCAN+rVV10": -5.58, "optB88-vdW": -4.73, "RPBE": -1.83}, {"member": "(EtCp)*, 3 in the cell, or 1.6 a nm² (EtCp is ethylcyclopentadienyl, C7H9)", "note": "Its own record lists doubts.", "rev-vdW-DF2": -2.22, "r²SCAN+rVV10": -2.95, "optB88-vdW": -2.05, "RPBE": 2.13}, {"member": "H*, 10 in the cell, or 5.5 a nm²", "note": "Its own record lists doubts.", "rev-vdW-DF2": -3.4, "r²SCAN+rVV10": -4.09, "optB88-vdW": -3.25, "RPBE": -0.18}, {"member": "CO*, 14 in the cell, or 7.7 a nm²", "note": "Its own record lists doubts.", "rev-vdW-DF2": -2.17, "r²SCAN+rVV10": -2.94, "optB88-vdW": -2.09, "RPBE": 2.95}, {"member": "NH*, 14 in the cell, or 7.7 a nm²", "note": "Its own record lists doubts.", "rev-vdW-DF2": -1.53, "r²SCAN+rVV10": -2.27, "optB88-vdW": -1.41, "RPBE": 2.45}, {"member": "O*, 14 in the cell, or 7.7 a nm²", "note": "Its own record lists doubts.", "rev-vdW-DF2": -1.59, "r²SCAN+rVV10": -2.53, "optB88-vdW": -1.52, "RPBE": 2.5}], "agreement": {"margin": 0.05, "all methods but RPBE": {"on_each_member's_sign": {"agree": 6, "disagree": 0}, "on_each_pair's_order": {"agree": 14, "disagree": 0, "too_close_to_tell": 1}}, "all methods": {"on_each_member's_sign": {"agree": 2, "disagree": 4}, "on_each_pair's_order": {"agree": 11, "disagree": 2, "too_close_to_tell": 2}}, "r²SCAN+rVV10 against rev-vdW-DF2": {"on_each_member's_sign": {"agree": 6, "disagree": 0}, "on_each_pair's_order": {"agree": 14, "disagree": 0, "too_close_to_tell": 1}, "mean_difference": -0.765, "mean_absolute_difference_as_percent_of_the_mean_size": 29.1, "mean_absolute_difference_in_changes_between_members_as_percent_of_their_mean_size": 6.4}, "optB88-vdW against rev-vdW-DF2": {"on_each_member's_sign": {"agree": 6, "disagree": 0}, "on_each_pair's_order": {"agree": 14, "disagree": 0, "too_close_to_tell": 1}, "mean_difference": 0.12, "mean_absolute_difference_as_percent_of_the_mean_size": 4.6, "mean_absolute_difference_in_changes_between_members_as_percent_of_their_mean_size": 3.3}, "RPBE against rev-vdW-DF2": {"on_each_member's_sign": {"agree": 2, "disagree": 4}, "on_each_pair's_order": {"agree": 11, "disagree": 2, "too_close_to_tell": 2}, "mean_difference": 3.96, "mean_absolute_difference_as_percent_of_the_mean_size": 150.9, "mean_absolute_difference_in_changes_between_members_as_percent_of_their_mean_size": 63.0}}}]}